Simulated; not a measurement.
{"formula": "NpHI2", "space_group": "Cm", "property": "refractive index and optical absorption", "method": {"name": "r²SCAN+rVV10 by independent particles, moved to HSE06's gap, without excitons, local fields, phonons or spin–orbit coupling", "program": "dft", "known_error": "We have no test on magnets, and in our tests on 54 other crystals with direct gaps over 1.2 eV, it missed the refractive index measured below the gap by 3% on average."}, "notes": ["Spin–orbit coupling, which is left out, splits a partly filled f shell, and may change the gap and this spectrum markedly.", "The onsets share the error of HSE06's gap. We have no test on such magnets, and in our tests on four magnetic dioxides of actinides HSE06 missed the measured gap by 0.3 eV on average.", "The remaining notes are on the crystal's structure and ground state.", "A partly filled 5f shell has several states in r²SCAN, and a calculation can end in one that is up to 0.1 eV per atom above the lowest, with another gap and another ranking of the magnetic orders.", "The ground state's moments on neptunium are the spins alone, without the orbital moments that spin–orbit coupling brings. The real moments on neptunium, and their order, may be quite different, or they may vanish.", "r²SCAN puts the filled 5f levels of neptunium too high and the empty ones too low, so the real gap may be much wider than r²SCAN's, as it was by 1.5 to 2 eV in our tests of three dioxides.", "With spin–orbit coupling a gap in r²SCAN+rVV10 is usually too narrow, so it needn't be nearer the real one than the gap without.", "r²SCAN+rVV10 can choose the wrong magnetic order, or give one to a crystal that really has none."], "values": {"refractive_index_at_long_wavelengths": 2.26, "electronic_permittivity": 5.1, "refractive_index_at_589_nm": 2.35, "refractive_index_at_589_nm_by_polarisation": {"perpendicular to the ab plane": 2.34, "along b": 2.34, "along a": 2.38}, "birefringence_at_long_wavelengths": 0.025, "birefringence_at_589_nm": 0.045, "abbe_number": 15, "onset_of_direct_absorption_at_1_per_μm_eV": 3.04, "onset_above_band_gap_eV": 0.06, "onset_of_direct_absorption_at_10_per_μm_eV": 3.18, "direct_absorption_at_589_nm_per_μm": 0, "efficiency_of_an_ideal_solar_cell_0.5_μm_thick_by_direct_absorption_percent": 3.8}, "structure": {"cell": {"a": 7.096, "b": 4.082, "c": 8.118, "beta": 106.84}, "sites": [["Np", "2a", 0, 0, 0], ["H", "2a", 0.3345, 0, 0.9994], ["I", "2a", 0.5713, 0, 0.7213], ["I", "2a", 0.7559, 0, 0.2785]], "relaxed_in": "r²SCAN+rVV10", "starting_structure": "a calculated one from the Alexandria database"}, "ground_state": {"method": "r²SCAN+rVV10", "program": "dft", "energy_above_hull_meV_per_atom": 0, "magnetic_order": "antiferromagnetic", "kind_of_order_is_decided_in_this_method": false}, "notes_on_the_results": {"notes": ["Every transition is moved up by 1.34 eV, which makes the least direct gap 2.99 eV, as in HSE06. That is also its band gap, to within 0.02 eV.", "The transition across r²SCAN+rVV10's least direct gap is weak: its Kane energy 2|p|²/m is 0.07 eV, as a mean over polarisations. That is summed over the 2 transitions within about 0.03 eV of the lowest. The first transition at that point whose mean Kane energy is 1 eV or more lies 1.74 eV higher.", "Some polarisation reaches 1 per μm at 3.02 eV, and at 3.13 eV all of them do, a spread of 0.11 eV. The first polarisation lies at 3° from a and the last along b, 90° apart.", "Up to 10 eV, the mean ε₂, smoothed by 0.1 eV, has peaks of 1.6 at 3.3 eV, 1.5 at 4.2 eV and 8.8 at 7.9 eV.", "Sunlight (AM1.5G) offers 2.0 mA/cm² above the band gap of 2.98 eV, of which a film 500 nm thick on a mirror, with no reflection at its front, absorbs 1.6. With only the radiative loss of a perfect absorber with that gap, a film's efficiency would be 3.8%.", "In a magnet one shift for all transitions is crude, and those within an ion's own shell, which colour many such crystals, are missing. Its magnetic order, with its orbitals, has less symmetry than the given structure, and so adds to any difference between polarisations. Domains, or warmth, would average that part out. Local fields would lower the index and the absorption most for light polarised perpendicular to its layers. In our tests on four layered semiconductors, that index less the one within the layers was 0.2 to 0.6 too high, so a large birefringence may be half the real one, and a small one many times too small or of the wrong sign. With Np, spin–orbit coupling could lower the edge by anything from almost nothing to about 1.2 eV, and no value from this spectrum is corrected for that. If p, d or f levels of Np and I form a band edge, spin–orbit coupling mixes them, which can brighten a weak or forbidden transition, though not one that parity forbids, and can shrink the spread between polarisations. r²SCAN+rVV10 misplaces the f levels of Np, so the transitions from or to them are unreliable.", "The remaining notes are on the crystal's structure and ground state.", "The crystal's structure is within 0.1 Å of space group R3m."]}, "run_times": {"this_property": ["HSE06 single point with band energies, with its SCF unconverged (16 atoms, 20 k-points, bands at 7 k-points, spin-polarised): 4.9 min on 16 vCPUs (Intel Xeon).", "HSE06 single point with band energies, 2 runs (16 atoms, 20 k-points, bands at 7 k-points, spin-polarised): 68 min to 1.7 h each on 16 vCPUs (AMD EPYC).", "PBEsol+U single point, with its SCF unconverged (16 atoms, 6 k-points, spin-polarised): 86 s on 4 vCPUs (Intel Xeon 6975P-C).", "PBEsol+U single point, 2 runs (16 atoms, 6 k-points, spin-polarised): 21 s to 6.9 min each on 4 vCPUs.", "PBEsol+U search for the lowest filling of the orbitals (16 atoms, 6 k-points, spin-polarised, light settings): 9.7 min on 4 vCPUs (Intel Xeon Platinum 8375C).", "r²SCAN+rVV10 single point with independent-particle optics, 2 runs (16 atoms, 96 k-points, spin-polarised): 21 min (1 k-point for the optics, 78 empty bands) and 27 min (128 empty bands, k·p interpolation between the k-points) on 16 vCPUs.", "Together these used 60 vCPU-hours."]}}